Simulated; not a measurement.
{"formula": "Ag5Au6Al", "space_group": "Cmmm", "property": "Mössbauer parameters", "of": {"nucleus": "197Au"}, "method": {"name": "r²SCAN", "program": "dft", "known_error": "Those of linear gold(I) were 11 to 38% too small, and those of square-planar gold(III) up to 1.9 mm/s off, most of all where the measured one is near zero."}, "notes": ["Spin–orbit coupling is left out, which can move the gradients at and beside Au. In our tests it moved some heavy elements' by next to nothing, and Bi's in Bi₂Se₃ by over half.", "Where the asymmetry is near 1, the signs and Vzz's axis say little."], "caution": "Some of these results are doubtful; see the notes after them.", "values": {"sites": {"Au1": {"isomer_shift_mm_per_s": null, "quadrupole_splitting_mm_per_s": 0.94, "Vzz_1e21_V_per_m2": 7.94, "asymmetry": 0.84, "Vzz_axis": "along c"}, "Au2": {"isomer_shift_mm_per_s": null, "quadrupole_splitting_mm_per_s": 0.53, "Vzz_1e21_V_per_m2": 4.78, "asymmetry": 0.53, "Vzz_axis": "at 25° to its shortest bond (to Al)"}}}, "structure": {"cell": {"a": 4.119, "b": 12.426, "c": 8.039}, "sites": [["Ag", "2a", 0, 0, 0], ["Ag", "4i", 0, 0.3333, 0], ["Ag", "4j", 0, 0.3317, 0.5], ["Au", "4l", 0, 0.5, 0.2646], ["Au", "8n", 0, 0.1632, 0.2541], ["Al", "2d", 0, 0, 0.5]], "relaxed_in": "r²SCAN", "starting_structure": "a calculated one from the Alexandria database"}, "ground_state": {"method": "r²SCAN", "program": "dft", "energy_above_hull_meV_per_atom": 23, "magnetic_order": "none"}, "notes_on_the_results": {"notes": ["The parameters are for atoms at rest. Velocities are for the γ ray of 77.3 keV. The splitting has the sign of eQVzz, for the ground level's tabulated quadrupole moment Q of +547 mb (Stone, IAEA, INDC(NDS)-0833, 2021). A site's number counts its element's sites in the structure's order.", "At Au1 the isomer shift comes out as +1.17 mm/s.", "At Au1, a coarser mesh of k-points changes the quadrupole splitting by 0.08 mm/s.", "At Au2 the isomer shift comes out as +0.85 mm/s.", "At Au2, a coarser mesh of k-points changes the quadrupole splitting by 0.06 mm/s.", "By Löwdin's projections in the DFT code, Au1's d orbitals hold 9.74 electrons, and dxy + dx²−y² − (dxz + dyz)/2 − dz² is 0.00, with z along the axis of Vzz; Au2's d orbitals hold 9.76 electrons, and dxy + dx²−y² − (dxz + dyz)/2 − dz² is +0.01, with z along the axis of Vzz. These counts move charge from anions to cations, so they compare only between sites with like neighbours, and to about 0.03 electron. A positive imbalance makes Vzz more positive, but uneven p orbitals, which aren't counted, often outweigh it.", "The isomer shift is against a source in Pt, from the density at the nucleus by a straight line that is fitted to the measured shifts of 12 sites. It misses those by nearly a fifth of their range, so the shift isn't given as a value."]}, "run_times": {"this_property": ["r²SCAN single point with electric field gradients (12 atoms, 960 k-points): 2.1 min on 4 vCPUs (Intel Xeon).", "r²SCAN single point with electric field gradients on a coarser k-mesh as a check (12 atoms, 432 k-points): 35 s on 4 vCPUs (Intel Xeon).", "r²SCAN single point (12 atoms, 432 k-points): 48 s on 4 vCPUs (AMD EPYC).", "Together these used 14 vCPU-minutes."]}}